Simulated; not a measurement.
{"film": "amorphous Ga–Zn oxide (Ga:Zn = 5:1)", "defect": "an oxygen vacancy", "method": "Plane-wave PAW DFT in VASP 6.6.1, with the potentials In_d, Ga_d_GW, Zn, O and H, at 450 eV, in a periodic amorphous cell of about 72 metal atoms, made self-consistent at the one k-point (¼, ¼, ¼). Each run begins with a rough one in PBEsol, which in a charged cell gives a BRMIX warning, as it starts from neutral atoms. Every run is a single point at a structure that r²SCAN relaxed in our DFT code, in a cell that a learned potential had quenched. A defect's structure is a minimum from a search about one site. It needn't be the lowest there, nor its charge the stable one. The cell has one defect for about 100 O, and a uniform background cancels any charge. Its O are matched to the perfect film's by the least movement, which also names any vacant site, and a distance from the defect is from the nearest of that site and its H. r²SCAN and LAK are meta-GGAs, and HSE06 is a screened hybrid. A quadrupole coupling, as NMR sees it, is C_Q = eQV_zz/h, where V_zz is the largest principal value in size of the electric field gradient at the nucleus, with the atoms at rest and no spin. η is that tensor's asymmetry, from 0 to 1, and near 1 the sign of C_Q means little. Q is 2.85783 for ²H, −25.58 for ¹⁷O, 772 for ¹¹⁵In, 107 for ⁷¹Ga and 122 for ⁶⁷Zn, in mb (Pyykkö, Mol. Phys. 116, 1328, 2018), the last good to 8%. The cores are frozen, so their polarisation is left out. The atoms described are any H, any hydroxyl's O, the nearest metal to any H on metal and, where electrons are trapped, the nearby metal or pair of metals whose spheres gain most s electrons in r²SCAN. Beside an H, those must also match the metals that hold the electrons in our DFT code. If that leaves no O or no metal, the most changed one is added, which is that within 4 Å whose 1s level the defect moves most, up or down. In, Ga and Zn count as bonded to O within 2.65, 2.35 and 2.5 Å, and to H within 2.45, 2.2 and 2.25, and H to O within 1.3.", "film's_making": "The film is modelled by 8 cubic, periodic and stoichiometric cells of 174 atoms, with no surface and no hydrogen of their own. A learned potential cooled each from a melt, at 10 K/ps from 1,900 to 700 K, at no pressure. r²SCAN relaxed the cells to zero pressure, though a cube keeps a shear stress of about 1 GPa, and aged them: it put a vacancy (neutral, and +2) or a proton at each O, or a hydride beside each metal atom, relaxed, undid that and relaxed again, and kept any form that was over 0.04 eV lower with no O–O or metal–metal bond. A wider search can still find lower ones. A sputtered or ALD film isn't made so, and its structure may differ.", "known_errors": "Against PySCF's r²SCAN with all electrons in 11 small molecules, the gradients at In, Ga and Zn were on average 10 to 12% too small with the usual potentials, and 2 to 4% with semicore ones, which free the next s and p shells. With either they were about 4% too small at O, and 3% too large at H. In four cells of amorphous InGaZnO₄, semicore potentials raised In's by 10%, Ga's by 9% and Zn's by 4%. No value here is corrected for that. In five defects' cells with the usual potentials, a cutoff of 600 eV or four k-points moved an element's in r²SCAN by under 1% on average. No larger cell was tried, and no second code has repeated a film.", "lab_check": "Against seven measured couplings of Zn, Ga and O in crystalline oxides and hydroxides, r²SCAN's median miss was 20%, which misses our bar of 15%, LAK's 20% and HSE06's 18%. r²SCAN's were 20 to 26% too small at three Ga, 43% at the one Zn, and up to 17% too large at three O. With semicore potentials, which we tried afterwards, its median miss was 18%. We found none at In or H, or in a film.", "series": "Quadrupole couplings: oxygen vacancies in amorphous Ga–Zn oxide (Ga:Zn = 5:1)", "cell": {"name": "cell 2, site 131", "atoms_with_no_defect": "Ga60 Zn12 O102", "side_Å": 12.89, "film's_density_g/cm³": 5.2}, "charge": "+2", "metals_about_the_vacant_site_in_the_perfect_film": "Ga2Zn", "atoms_within_4_Å_of_the_defect_or_described_below,_by_their_numbers_in_this_cell,_xyz_in_Å": "the vacant site: 0.00 0.00 0.00; Ga 44: -1.61 0.99 0.48; O 130: -1.86 -0.76 -0.55; O 138: -0.31 2.08 -0.29; O 81: 1.73 -1.10 -0.87; Zn 60: 1.85 -1.02 1.09; O 87: -1.48 -0.28 1.87; Ga 50: -1.19 -1.49 -2.12; Ga 15: 1.73 -0.06 -2.41; Ga 3: -2.38 -1.66 1.06; O 98: -1.25 2.21 2.05; Ga 35: -0.23 2.49 -2.11; O 119: -0.26 -3.04 -1.47; O 125: 0.21 -0.87 -3.27; O 118: 1.43 1.73 -2.55; O 109: 1.08 -2.33 2.30; Ga 59: 0.18 3.29 1.12; O 172: 3.03 0.35 1.75; Ga 31: 1.61 -2.86 -1.47; O 116: -1.93 1.83 -2.44; Ga 11: -1.28 0.79 3.39; O 122: -3.37 1.64 0.25; O 91: -1.50 -3.27 1.30", "about_this_form": ["The film doesn't go back once this defect is undone, so its changes include a lasting rearrangement."], "nuclei": [{"nucleus": "¹⁷O of atom 81", "is": "the most changed O within 4 Å", "neighbours_(and_how_many_O_each_metal_has)": "Ga at 1.86 Å (4 O), Ga at 1.87 Å (4 O), Zn at 1.97 Å (4 O)", "from_the_defect_Å": 2.23, "in_the_perfect_film": "Ga at 1.84 Å (4 O), Ga at 1.85 Å (4 O), Zn at 2.10 Å (4 O)", "moved_from_there_Å": 0.5, "in_the_perfect_film_in_r²SCAN": {"C_Q_MHz": 5.14, "η": 0.46}, "C_Q_MHz": {"r²SCAN": 6.03, "LAK": 5.63, "HSE06": 6.22}, "η": {"r²SCAN": 0.19, "LAK": 0.17, "HSE06": 0.19}}, {"nucleus": "⁷¹Ga of atom 50", "is": "the most changed metal within 4 Å", "neighbours": "O at 1.85, 1.86, 1.91 and 1.92 Å; nearest metal Ga at 3.18 Å", "from_the_defect_Å": 2.85, "in_the_perfect_film": "O at 1.83, 1.84, 1.87 and 1.88 Å; nearest metal Ga at 3.00 Å", "moved_from_there_Å": 1.07, "in_the_perfect_film_in_r²SCAN": {"C_Q_MHz": 20.0, "η": 0.41}, "C_Q_MHz": {"r²SCAN": 27.9, "LAK": 27.8, "HSE06": 28.5}, "η": {"r²SCAN": 0.16, "LAK": 0.16, "HSE06": 0.17}}], "other_atoms_within_4_Å": {"columns": "the atom (and its neighbours), its distance from the defect in Å, C_Q in MHz in the perfect film in r²SCAN, the same here in r²SCAN, LAK and HSE06, and η here in r²SCAN", "rows": ["Ga 44 (5 O) 1.96 14.3 -14.0 -14.1 -14.5 0.79", "O 130 (Ga3, was Ga2Zn) 2.08 -4.87 6.90 6.53 7.05 0.34", "O 138 (Ga3) 2.12 4.38 4.82 4.41 5.07 0.33", "Zn 60 (4 O) 2.38 16.6 32.6 33.4 33.0 0.28", "O 87 (Ga3) 2.41 4.68 3.71 3.40 3.94 0.47", "Ga 15 (4 O) 2.97 -20.9 -18.0 -18.1 -18.7 0.81", "Ga 3 (4 O) 3.09 11.9 18.6 18.6 19.3 0.39", "O 98 (Ga4) 3.27 3.06 2.93 2.75 3.07 0.57", "Ga 35 (4 O) 3.27 20.5 33.1 33.1 33.9 0.39", "O 119 (Ga3) 3.38 5.10 5.42 5.09 5.63 0.49", "O 125 (Ga3) 3.39 6.31 5.99 5.66 6.15 0.34", "O 118 (Ga3) 3.39 5.67 5.92 5.46 6.14 0.21", "O 109 (Ga2Zn) 3.45 5.38 5.08 4.76 5.25 0.69", "Ga 59 (5 O) 3.48 -18.8 -8.5 -8.6 -8.9 0.65", "O 172 (Ga2Zn) 3.52 5.18 5.35 4.92 5.57 0.39", "Ga 31 (4 O) 3.60 13.3 16.3 16.3 16.8 0.54", "O 116 (Ga2Zn) 3.61 4.85 5.32 4.98 5.51 0.40", "Ga 11 (5 O) 3.71 -17.2 -10.7 -10.8 -11.0 0.61", "O 122 (Ga3) 3.75 6.28 5.86 5.43 6.09 0.40", "O 91 (Ga3) 3.83 5.74 5.90 5.49 6.10 0.05"]}, "run_times": ["r²SCAN ground state, with core levels and field gradients, in VASP, 2 runs (173 to 174 atoms): 492 to 493 s each on 16 vCPUs (Intel Xeon).", "LAK ground state, with core levels and field gradients, in VASP (173 atoms): 579 s on 16 vCPUs (Intel Xeon).", "HSE06 ground state, with core levels and field gradients, in VASP (173 atoms): 3,261 s on 16 vCPUs (Intel Xeon)."]}